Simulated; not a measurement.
{"material": "amorphous Fe₆₇.₅P₁₅C₁₀V₇.₅", "nominal_atomic_percent": {"C": 10.0, "Fe": 67.5, "P": 15.0, "V": 7.5}, "how_its_cells_were_made": "The learned potential PET-OMat-S 1.0 cooled 4 melts of about 100 atoms (starting temperature 2200 to 2600 K) at 59 to 70 K/ps, with its pressure corrected to DFT's, to 45% of their starting temperature, and then to 300 K in a few ps. VASP, in r²SCAN at one k-point, with collinear spin from a ferromagnetic start, then relaxed each glass's atoms and volume at 0 K. So fast a quench leaves more disorder than a real glass has, and the composition may really crystallise or unmix.", "cell": "Number 2 of 4. One cell's values scatter about the glass's.", "atoms_in_the_cell": {"C": 10, "Fe": 66, "P": 14, "V": 8}, "structure": {"method": "A learned potential's quench, relaxed in r²SCAN by VASP.", "cubic_cell_side_angstrom": 10.384, "positions_angstrom": {"C": [[3.67, 10.33, 10.03], [8.99, 4.92, 9.42], [7.56, 1.48, 9.25], [2.84, 1.8, 6.16], [7.58, 9.55, 4.61], [1.89, 9.94, 7.54], [0.12, 1.24, 5.83], [0.59, 9.43, 0.88], [7.39, 9.37, 2.05], [0.93, 1.92, 10.37]], "Fe": [[3.86, 4.16, 1.4], [8.91, 6.85, 10.28], [10.05, 3.78, 7.82], [1.24, 1.82, 7.48], [1.41, 3.07, 1.76], [8.95, 1.93, 6.65], [8.22, 0.51, 2.95], [2.38, 6.8, 2.09], [0.49, 8.3, 5.72], [8.76, 6.85, 5.4], [6.58, 3.94, 2.58], [1.87, 4.78, 7.38], [5.86, 4.67, 7.47], [7.73, 10.29, 8.06], [2.43, 8.04, 4.21], [9.35, 10.1, 5.11], [3.63, 10.13, 3.67], [2.06, 5.16, 0.3], [8.78, 5.47, 3.37], [7.71, 10.32, 0.35], [5.65, 1.18, 9.66], [7.98, 2.87, 4.37], [3.15, 1.68, 0.57], [7.77, 3.47, 8.9], [9.53, 1.47, 9.2], [8.43, 5.61, 7.74], [8.85, 8.1, 7.52], [6.29, 2.09, 7.47], [5.36, 9.11, 9.48], [4.7, 7.15, 7.67], [3.2, 2.43, 4.17], [6.55, 5.53, 4.63], [5.77, 3.24, 5.38], [2.04, 3.14, 9.31], [0.89, 8.18, 8.13], [8.18, 4.76, 0.75], [6.33, 8.04, 1.18], [0.15, 5.6, 1.69], [10.16, 3.55, 10.36], [9.17, 3.13, 2.28], [1.17, 7.69, 0.17], [5.85, 4.28, 10.36], [3.96, 4.99, 8.9], [7.56, 7.84, 3.57], [10.21, 10.23, 7.39], [6.6, 8.72, 6.0], [0.03, 1.7, 3.87], [0.94, 5.79, 4.89], [4.57, 0.97, 5.61], [4.9, 6.14, 2.58], [4.75, 7.64, 4.74], [3.71, 3.28, 6.86], [0.75, 9.52, 3.08], [3.1, 8.72, 8.88], [5.75, 1.69, 3.42], [5.94, 9.62, 3.61], [0.33, 5.82, 9.12], [4.2, 6.92, 0.23], [9.66, 9.27, 9.69], [1.29, 3.19, 5.53], [2.5, 7.03, 6.58], [2.45, 4.74, 3.28], [6.46, 6.35, 9.34], [7.02, 0.77, 5.5], [3.6, 9.11, 6.36], [5.38, 10.37, 1.41]], "P": [[7.53, 8.41, 9.49], [2.51, 6.62, 8.91], [0.25, 4.05, 3.66], [5.33, 2.35, 1.27], [10.22, 7.44, 3.61], [4.46, 2.9, 8.9], [7.82, 3.87, 6.5], [2.03, 1.03, 2.74], [4.64, 4.15, 3.67], [6.77, 6.65, 6.71], [7.07, 6.13, 2.0], [0.0, 6.26, 6.9], [5.57, 10.2, 7.32], [4.3, 8.29, 2.4]], "V": [[3.77, 5.32, 5.51], [10.23, 0.85, 1.26], [1.81, 0.28, 5.48], [7.64, 2.26, 0.79], [3.56, 0.84, 8.07], [1.51, 0.15, 9.54], [9.23, 8.48, 1.67], [2.66, 9.55, 1.25]]}}, "density": {"method": "The volume that VASP's r²SCAN gave after the learned potential's quench.", "known_error": "Against 31 measured amorphous metals it was 3% high on average, and its root-mean-square error in a change was 9%.", "g_per_cm3": 6.89}}